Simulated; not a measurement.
{"title": "OH* → O* + H*, at two bonded surface atoms (In–OH and N–H) on InN(10-10)", "sort": "decomposition of an adsorbed fragment", "process": "epitaxy on InN from the vapour, or its doping, pretreatment or contamination", "equation": "OH* → O* + H*", "surface": "InN(10-10): the unreconstructed m-plane. It is clean but for the reacting site. The site is two bonded surface atoms (In and N), of which the first bears OH and the second H. In the equation, * marks a group on the surface.", "series": [{"series": "decomposition of an adsorbed fragment, as the crystal changes (reaction: OH* → O* + H*; face: (10-10); cover of the other sites: none; site: two bonded surface atoms; other atom's group: H)", "what_changes": "the crystal", "here": "InN, at two bonded surface atoms (In–OH and N–H)"}, {"series": "decomposition of an adsorbed fragment, as the reaction changes (crystal: InN; face: (10-10); cover of the other sites: none; site: two bonded surface atoms; other atom's group: H)", "what_changes": "the reaction", "here": "OH* → O* + H*, at two bonded surface atoms (In–OH and N–H)"}, {"series": "decomposition of an adsorbed fragment, as the face changes (reaction: OH* → O* + H*; crystal: InN; cover of the other sites: none; other atom's group: H; at two bonded surface atoms (In–OH and N–H))", "what_changes": "the face", "here": "(10-10)"}], "method": {"slab": "The slab has 6 atomic layers, and was built at the bulk's r²SCAN+rVV10 lattice constants. Its lowest two layers are held, as is the underside's ending of H. The top's reconstruction and cover were chosen, and weren't tested against others. For this record DFT relaxed all but the 48 held atoms of the slab's 115 (In₄₈N₄₈H₁₈O), in a periodic cell of 14.15 by 11.41 Å at 90° (1.61 nm²) that is 25 Å high.", "dft": "Plane-wave PAW DFT in our DFT code, with a cutoff of 540 eV (around which the plane waves fade out), a 2×2 mesh of k-points shifted from Γ by 0.5 and 0.5 of a step, Gaussian smearing of 0.02 eV and a dipole correction. Structures were converged on r²SCAN+rVV10's own forces, to 0.03 eV/Å unless a doubt says otherwise, by our optimiser, in which a learned potential only chooses the next point. Each energy is then a single point with a search for lower electronic states, magnetic ones included. The values in HSE06-D3(BJ), rev-vdW-DF2 and RPBE are such single points on r²SCAN+rVV10's structures, and not those methods' own minima or saddles. RPBE has no dispersion term, so can put a state that dispersion binds, as it does a large adsorbed molecule, far too high.", "search": "Paths were searched with the potential PET-MAD (PET-MAD-S 1.6, learned from r²SCAN without spin), with D3(BJ) added. From 24 choices of reacting atoms it relaxed 98 poses with the bonds half made, tried to climb from 16 of them to saddles, and drove the bonds from 10 other starts, and found 16 paths, repeats included. The choices were of these sorts: the group's H moves to a surface N atom that is three or more bonds from its site, and its O atom bonds to a surface N atom that is bonded to its site; the group's H moves to a surface N atom that is three or more bonds from its site, and its O atom bonds to a surface In atom that is two bonds from its site; the group's H moves to a surface N atom that is three or more bonds from its site, and its O atom bonds to a surface N atom that is three or more bonds from its site; the group's H moves to a surface In atom that is two bonds from its site, and its O atom bonds to a surface N atom that is bonded to its site; the group's H moves to a surface In atom that is two bonds from its site, and its O atom bonds to a surface N atom that is three or more bonds from its site; the group's H moves to a surface In atom that is two bonds from its site, and its O atom bonds to a surface In atom that is two bonds from its site. 2 of the lowest paths were then tried in DFT. The record gives one that runs downhill from the gas if there is one, and otherwise the lowest, preferring those without side reactions. Each saddle has a negative curvature in DFT, and was followed down on both sides. A lower path, or another reaction altogether, may exist.", "zero_point_terms": "They are harmonic, from the vibrations of 11 atoms at and around the reacting bonds, with all the others held. Each is for r²SCAN+rVV10's own states, and needn't suit a method whose value is between others.", "warnings": "The optimiser's points go through the program's interface for dynamics, which can warn of a trajectory's energy whenever the search jumps to an unrelated structure. A real change of electronic state at a given structure shows against its single point, and is then listed as a doubt."}, "known_errors": ["This sort of step missed our check against measurements. Against a barrier that we estimated from the measured lifetime of SiH₃ on Si(001) and an assumed prefactor, with zero-point terms added and the lowest of our mechanisms, r²SCAN+rVV10 was 0.34 eV too low (36% of its size). On the same structures the error was 0.34 eV (37%) in HSE06-D3(BJ), 0.53 eV (56%) in rev-vdW-DF2, 0.40 eV (43%) in RPBE.", "In 94 random steps of this kind, a second search with two to four times the tries found a path more than 0.1 eV lower, or one with no barrier, in 6, where barriers averaged 1.0 eV. Six slower ones hadn't ended, and neither search can find a mechanism that wasn't among its routes.", "On our structures, mostly of non-metals, VASP's single points repeated 133 of r²SCAN+rVV10's barriers to 0.008 eV on average (1% of their mean size), and 159 reaction energies to 0.012 eV (1%). A finer k-mesh moved such values by under 0.01 eV on average (under 1%), and by 0.17 eV at most.", "Energies are electronic ones, extrapolated to no smearing, with no zero-point, thermal or entropy terms and no spin–orbit coupling. They hold for this slab and coverage, and the slab's size wasn't varied for this case."], "doubts": ["Some of these results are doubtful; see the notes after them."], "reacting_bonds": {"site_and_mechanism": "the group's H moves to a surface N atom that is three or more bonds from its site, and its O atom bonds to a surface In atom that is two bonds from its site", "bonds_to_form": ["H115–N14", "O114–In3"], "bonds_to_break": ["O114–H115"]}, "outcome": "One saddle was found on the path.", "values": [{"quantity": "barrier", "definition": "The energy of the saddle less that of the surface before the step. The path itself starts 0.09 eV above the latter, and no barrier between those two was calculated.", "eV": {"r²SCAN+rVV10": 1.05, "HSE06-D3(BJ)": 1.08, "rev-vdW-DF2": 0.94, "RPBE": 1.0}, "agreement": "The slab's 3 methods with dispersion span 0.14 eV, or 13% of r²SCAN+rVV10's value.", "zero_point_term_to_add_eV": {"r²SCAN+rVV10": -0.09}}, {"quantity": "reverse barrier", "definition": "The energy of the saddle less that of the path's end.", "eV": {"r²SCAN+rVV10": 0.72, "HSE06-D3(BJ)": 0.7, "rev-vdW-DF2": 0.68, "RPBE": 0.79}, "agreement": "The slab's 3 methods with dispersion span 0.04 eV, or 6% of r²SCAN+rVV10's value.", "zero_point_term_to_add_eV": {"r²SCAN+rVV10": -0.1}}, {"quantity": "reaction energy", "definition": "The energy of the path's end less that of the surface before the step. It's negative where the step releases energy. The product is the minimum in which this path ends, and may not be the lowest.", "eV": {"r²SCAN+rVV10": 0.33, "HSE06-D3(BJ)": 0.38, "rev-vdW-DF2": 0.26, "RPBE": 0.22}, "agreement": "The slab's 3 methods with dispersion agree on the sign, and span 0.12 eV, or 36% of r²SCAN+rVV10's value. RPBE, without dispersion, has the same sign as r²SCAN+rVV10.", "zero_point_term_to_add_eV": {"r²SCAN+rVV10": 0.01}}, {"quantity": "reaction energy to the lowest product found", "definition": "The same equation's energy, to the lowest product of a separate search over sites and conformers, which a learned potential proposed and DFT relaxed. No path to that product was calculated. This case's series take this value. Its route or site, before it relaxed: the group's H moves to a surface N atom that is three or more bonds from its site, and its O atom bonds to a surface In atom that is two bonds from its site. In it In1 is bonded to O114, N22, N21 and N5; N5 is bonded to H115, In26, In25 and In1; O114 is bonded to In1 and In2; H115 is bonded to N5.", "eV": {"r²SCAN+rVV10": -0.08, "HSE06-D3(BJ)": -0.05, "rev-vdW-DF2": -0.12, "RPBE": -0.13}, "agreement": "The slab's 3 methods with dispersion agree on the sign, and span 0.07 eV. RPBE, without dispersion, has the same sign as r²SCAN+rVV10."}], "rate_constants": {"about": "log₁₀ of rates in s⁻¹ over one saddle at one site, by harmonic transition-state theory. Each takes its method's energies, and r²SCAN+rVV10's quantum vibrations of the atoms that the zero-point terms cover, with those under 50 cm⁻¹ raised to that. The spread is that of the methods with dispersion. It isn't the whole error, since tunnelling, other paths, anharmonic motion and the other atoms' entropy are left out. None is given where a barrier is too low for the theory, or from a molecule that the method binds by under 3kT. They haven't been checked against measurements, and aren't rates of growth or etching.", "tables": [{"of": "From the surface before the step over the saddle.", "rates": [{"celsius": 400, "log10_per_second": {"r²SCAN+rVV10": 5.5, "HSE06-D3(BJ)": 5.3, "rev-vdW-DF2": 6.3, "RPBE": 5.8}, "spread_in_decades": 1.0}, {"celsius": 550, "log10_per_second": {"r²SCAN+rVV10": 6.8, "HSE06-D3(BJ)": 6.6, "rev-vdW-DF2": 7.5, "RPBE": 7.1}, "spread_in_decades": 0.9}, {"celsius": 700, "log10_per_second": {"r²SCAN+rVV10": 7.7, "HSE06-D3(BJ)": 7.5, "rev-vdW-DF2": 8.3, "RPBE": 7.9}, "spread_in_decades": 0.8}]}, {"of": "Backwards from the path's end over the saddle.", "rates": [{"celsius": 400, "log10_per_second": {"r²SCAN+rVV10": 8.4, "HSE06-D3(BJ)": 8.6, "rev-vdW-DF2": 8.7, "RPBE": 8.0}, "spread_in_decades": 0.3}, {"celsius": 550, "log10_per_second": {"r²SCAN+rVV10": 9.3, "HSE06-D3(BJ)": 9.4, "rev-vdW-DF2": 9.6, "RPBE": 8.9}, "spread_in_decades": 0.3}, {"celsius": 700, "log10_per_second": {"r²SCAN+rVV10": 9.9, "HSE06-D3(BJ)": 10.0, "rev-vdW-DF2": 10.1, "RPBE": 9.6}, "spread_in_decades": 0.2}]}]}, "notes": ["The search met a form of the surface 0.09 eV below the one that it began from, and energies count from the lower. A state that doesn't share that form may be too high by about as much."], "states": {"about": "All of these are r²SCAN+rVV10's, unless a key names another method. An atom's number is its place in the cell, and a bonded neighbour is any atom within about 1.3 times the sum of the covalent radii, which at a saddle can be a mere contact. Energies count from the surface before the step, with any arriving gas far away. An imaginary wavenumber is from DFT's curvature along a direction that the optimiser's model gave, so its size is a lower limit. Stiff vibrations are the harmonic ones above 1300 cm⁻¹, of the atoms around the reacting bonds alone. A slab's gap and edges are those of the whole thin slab at its k-points, surface states and underside included, so they aren't the material's own. Those points omit Γ, so they can overstate even the slab's gap, and serve only to compare states. The dipole is the whole cell's, and is positive where its positive end is on top.", "in_order": [{"state": "the surface before the step", "is": "a minimum", "energy_eV": 0.0, "lengths_Å": {"H115–N14": 4.68, "O114–In3": 2.28, "O114–H115": 0.96}, "stiff_vibrations_per_cm": [3812], "bonded_neighbours_Å": {"In3": "N7 2.08, N23 2.15, N24 2.20, O114 2.28", "N14": "In10 2.03, In18 2.10, In19 2.12", "O114": "H115 0.96, In2 2.17, In3 2.28", "H115": "O114 0.96"}, "bader_charges_e": {"In3": 1.58, "N14": -1.44, "O114": -1.23, "H115": 0.56}, "gap_eV": {"r²SCAN+rVV10": 1.16, "HSE06-D3(BJ)": 1.78}, "band_edges_from_the_vacuum_eV": {"r²SCAN+rVV10": {"highest_filled": -5.13, "lowest_empty": -3.98}, "HSE06-D3(BJ)": {"highest_filled": -5.48, "lowest_empty": -3.69}}, "dipole_e_Å": 0.75}, {"state": "the path's start", "is": "a minimum", "energy_eV": 0.09, "lengths_Å": {"H115–N14": 2.66, "O114–In3": 4.23, "O114–H115": 0.97}}, {"state": "the saddle", "is": "a saddle", "energy_eV": 1.05, "lengths_Å": {"H115–N14": 1.14, "O114–In3": 3.69, "O114–H115": 1.44}, "angles_deg": {"O114–H115–N14": 148, "H115–O114–In3": 126}, "imaginary_wavenumber_per_cm": 565, "stiff_vibrations_per_cm": [1834], "bonded_neighbours_Å": {"In3": "N7 2.05, N23 2.10, N24 2.13", "N14": "H115 1.14, In10 2.04, In18 2.14, In19 2.18", "O114": "In2 1.99, In19 2.59", "H115": "N14 1.14"}, "bader_charges_e": {"In3": 1.44, "N14": -1.48, "O114": -1.19, "H115": 0.53}, "gap_eV": {"r²SCAN+rVV10": 1.0, "HSE06-D3(BJ)": 1.7}, "dipole_e_Å": 0.37, "other_bonds_since_the_reactants": "In19–O114 formed"}, {"state": "the path's end", "is": "a minimum", "energy_eV": 0.33, "lengths_Å": {"H115–N14": 1.02, "O114–In3": 2.11, "O114–H115": 3.38}, "stiff_vibrations_per_cm": [3437], "bonded_neighbours_Å": {"In3": "O114 2.11, N7 2.11, N23 2.21, N24 2.28", "N14": "H115 1.02, In10 2.10, In18 2.19, In19 2.22", "O114": "In2 2.05, In3 2.11", "H115": "N14 1.02"}, "bader_charges_e": {"In3": 1.61, "N14": -1.41, "O114": -1.17, "H115": 0.38}, "gap_eV": {"r²SCAN+rVV10": 0.86, "HSE06-D3(BJ)": 1.46}, "dipole_e_Å": 0.43}]}, "structures": {"about": "Positions in Å of the reacting groups and the atoms that hold them, with the vacuum along +z. The slab is periodic in its plane, so two bonded atoms may be printed a cell apart. The minima and saddles are r²SCAN+rVV10's.", "the path's start": "In2 5.31 2.78 14.85; In3 8.83 2.98 14.57; N7 8.84 5.01 14.83; In10 5.31 -2.66 14.51; N14 5.31 -0.65 14.81; In18 3.53 -0.01 13.87; In19 7.09 -0.01 13.87; N23 7.06 2.15 13.76; N24 10.61 2.12 13.79; O114 5.30 2.14 16.76; H115 5.30 1.18 16.75", "the saddle": "In2 5.38 2.71 14.90; In3 8.83 2.98 14.56; N7 8.84 5.01 14.86; In10 5.30 -2.79 14.55; N14 5.24 -0.77 14.79; In18 3.48 -0.01 13.84; In19 7.08 0.11 14.04; N23 7.11 2.21 13.64; N24 10.62 2.11 13.79; O114 5.96 1.22 16.09; H115 5.40 -0.03 15.65", "the path's end": "In2 5.52 2.78 14.87; In3 8.58 2.89 14.96; N7 8.83 4.98 14.84; In10 5.33 -2.79 14.46; N14 5.33 -0.71 14.75; In18 3.48 0.03 13.85; In19 7.18 0.04 13.78; N23 7.07 2.12 13.53; N24 10.47 2.14 13.94; O114 6.98 2.48 16.27; H115 5.39 -0.45 15.74"}, "notes_on_the_results": {"doubts": ["As relaxed, the surface differs from the surface as it was built and described: it has gained 1 In–O bond."]}, "run_times": ["relaxations with the learned potential PET-MAD and D3(BJ) (115 atoms): 60 s on 8 vCPUs (Intel Xeon).", "search for the step's paths with the learned potential PET-MAD and D3(BJ) (115 atoms): 2,667 s on 16 vCPUs (AMD EPYC).", "r²SCAN+rVV10 relaxation in our DFT code, with the learned potential PET-MAD choosing the steps, 3 runs (115 atoms): 73 to 220 s each on 16 vCPUs (AMD EPYC, Intel Xeon).", "r²SCAN+rVV10 single point in our DFT code, with a search for lower electronic states, 6 runs (115 atoms): 162 to 700 s each on 16 vCPUs (AMD EPYC, AMD EPYC 9755, Intel Xeon).", "r²SCAN+rVV10 search for saddles and their ends in our DFT code, with the learned potential PET-MAD choosing the steps (115 atoms): 1,684 s on 16 vCPUs (Intel Xeon).", "rev-vdW-DF2 single point in our DFT code, with a search for lower electronic states, 2 runs (115 atoms): 185 to 283 s each on 16 vCPUs (AMD EPYC, AMD EPYC 9755).", "RPBE single point in our DFT code, with a search for lower electronic states, 2 runs (115 atoms): 154 to 159 s each on 16 vCPUs (AMD EPYC).", "HSE06-D3(BJ) single point in our DFT code, with a search for lower electronic states (115 atoms): 902 s on 16 vCPUs (AMD EPYC).", "rev-vdW-DF2 single points on 2 structures in our DFT code, with a search for lower electronic states (115 atoms): 393 s on 16 vCPUs (Intel Xeon).", "RPBE single points on 2 structures in our DFT code, with a search for lower electronic states (115 atoms): 1,066 s on 16 vCPUs (Intel Xeon).", "HSE06-D3(BJ) single points on 2 structures in our DFT code, with a search for lower electronic states (115 atoms): 62 s on one H100.", "r²SCAN+rVV10 force constants by finite differences in our DFT code, 3 runs (115 atoms): 1,940 to 2,180 s each on 16 vCPUs (Intel Xeon).", "search for the lowest product with the learned potential PET-MAD and D3(BJ) (115 atoms): 660 s on 16 vCPUs (AMD EPYC).", "HSE06-D3(BJ) single point in our DFT code, with a search for lower electronic states (115 atoms): 37 s on one H100."]}